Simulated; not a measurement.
{"formula": "RuPd", "space_group": "P4/nmm", "property": "electric field gradients and quadrupole couplings", "method": {"name": "r²SCAN", "program": "our DFT code", "known_error": "In our tests on 74 crystals, 83 quadrupole couplings of various elements lay typically 10% from the measured ones, and within 25% four times in five, though small ones can be far off."}, "notes": ["The gradients are for atoms at rest. Vzz is the tensor's principal value of largest size. A coupling is the size of eQVzz/h, for the isotope's tabulated quadrupole moment Q (Stone, IAEA, INDC(NDS)-0833, 2021).", "The gradient at Pd is what is left of large parts that cancel. In our repeats of gradients over 0.3 × 10²¹ V/m² that passed our other checks, our DFT code's and VASP's sizes differed by over a quarter at 3 of 36 sites of Pd and 12 of 55 of Pt."], "caution": "Some of these results are doubtful; see the notes after them.", "structure": {"origin_choice": 2, "cell": {"a": 2.71, "c": 7.755}, "sites": [["Ru", "2c", 0.25, 0.25, 0.1099], ["Pd", "2c", 0.25, 0.25, 0.6326]], "relaxed_in": "r²SCAN", "starting_structure": "a calculated one from the Alexandria database"}, "values": {"sites": {"Ru": {"Vzz_1e21_V_per_m2": 0.78, "asymmetry": 0.0, "isotope": "101Ru", "quadrupole_coupling_size_MHz": 8.65, "highest_NQR_line_MHz": 2.59}, "Pd": {"Vzz_1e21_V_per_m2": 2.25, "asymmetry": 0.0, "Vzz_axis": "along c", "isotope": "105Pd", "quadrupole_coupling_size_MHz": 35.9, "highest_NQR_line_MHz": 10.8}}}, "ground_state": {"method": "r²SCAN", "program": "our DFT code", "energy_above_hull_meV_per_atom": 79, "magnetic_order": "none"}, "notes_on_the_results": {"notes": ["By Löwdin's projections, Pd's d orbitals hold 9.25 electrons, and dxy + dx²−y² − (dxz + dyz)/2 − dz² is +0.02, with z along the axis of Vzz. These counts move charge from anions to cations, so they compare only between sites with like neighbours, and to about 0.03 electron. A positive imbalance makes Vzz more positive, but uneven p orbitals, which aren't counted, often outweigh it.", "At Ru, a coarser mesh of k-points may change the gradient by up to a quarter, or by 0.04 × 10²¹ V/m² where it is small."]}, "run_times": {"this_property": ["Our DFT code, r²SCAN single point with electric field gradients (4 atoms, 16,820 k-points): 14 s on 16 vCPUs (AMD EPYC).", "Our DFT code, r²SCAN single point with electric field gradients (4 atoms, 6,776 k-points): 31 s on 4 vCPUs (Intel Xeon).", "Our DFT code, r²SCAN single point (4 atoms, 3,468 k-points): 22 s on 4 vCPUs (Intel Xeon).", "Together these used 7.3 vCPU-minutes."]}}